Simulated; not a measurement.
{"material": "amorphous SiO₂/largely crystalline HfO₂ with an oxide layer of 75% Na and 25% Mo", "family": "dipole layers between amorphous silica and largely crystalline hafnia", "design": {"dopant": "Na", "codopant": "Mo", "share": 25}, "added_cations_1e14_per_cm2": {"Mo": 1.81, "Na": 5.44}, "method": "Learned potentials made this structure. NEP89 quenched the two films, and PET-MAD relaxed them, and then, with every mass set to 25 u, melted the middle of the stack at 5000 K, held it at 3200 K for 4.5 ps, cooled it to 1400 K in 9 ps and then to 100 K, and relaxed it. r²SCAN at 500 eV (PAW, Γ point, dipole correction) then relaxed it for up to 12 steps, towards 0.12 eV/Å. Atoms tagged 0 stayed where the potentials put them, and those tagged 2 moved as one body. The undoped stacks' and crystalline oxides' values were calculated beforehand in the DFT code, with the same PAW files. A threshold shift is the vacuum step of a blank, which is the same stack with a layer of HfO₂, less this stack's.", "check_against_measurements": "This method missed its check: for six elements, differences between mean shifts were 0.32 V off, where 0.25 was allowed and predicting no change gives 0.44. That supports a large change's direction, and not its size. The other quantities are unchecked. No measured shift was compared for Mo. No measured shift was compared for Na.", "limits": "There is no silicon channel, gate metal or fixed charge, and the layer was put at the interface by hand. The potentials have no explicit long-range electrostatics. PET-MAD's energies favour large dipoles more than r²SCAN's do, so it probably exaggerates differences between layers. The slab's free faces can set its gap. The melt's height is fixed by an assumed volume for each oxide, which the added thickness mostly repeats.", "note": "This is one small glass. Its step scatters from glass to glass by 0.6 to 1.2 V, depending on the layer, so only the mean of many is a prediction. A state's shares are as the DFT code divides it among the atoms, and another division would give other shares.", "zero_of_the_shifts": "The blank only adds HfO₂ to HfO₂, which should shift nothing, yet its vacuum step lies 0.26 ± 0.05 V from that of the stack with no layer, for an unknown cause. So the zero of these shifts is unsure by about that much, and those from the blank were mostly more negative than the measured ones.", "threshold_shift_of_all_cells_V": {"mean": -1.388, "standard_error": 0.07, "cells": 127, "mean_from_the_stack_with_no_layer": -1.122}, "r2SCAN": {"vacuum_step_hafnia_less_silica_eV": -1.166, "slab_gap_eV": 1.375, "highest_filled_state_shares": {"O": 0.93, "Si": 0.05, "Hf": 0.0, "Mo": 0.0, "Na": 0.01}, "lowest_empty_state_shares": {"O": 0.38, "Si": 0.01, "Hf": 0.03, "Mo": 0.58, "Na": 0.0}, "threshold_shift_V": -0.426, "largest_force_left_eV_per_angstrom": 1.033, "dopants": {"Mo": {"effective_coordination_number": 3.82, "oxygen_bond_angstrom": 1.787, "share_of_its_oxygens_on_Si": 0.25, "share_of_its_oxygens_on_Hf": 0.5}, "Na": {"effective_coordination_number": 3.46, "oxygen_bond_angstrom": 2.389, "share_of_its_oxygens_on_Si": 0.55, "share_of_its_oxygens_on_Hf": 0.41}}, "Si_O_Si_bridges": 45, "oxygens_on_one_Si": 7, "O_O_bonds": 0}, "structure_from_the_learned_potentials": {"cell_angstrom": [10.5, 10.5, 29.0], "elements": "O O O Si O O Si O O Si Si Si O O Si Si O Si O Si O Si Si Si O O Si O Si O O O Si Si O O Si O O Si O O Si O O O O O O O O O O Si O Si Si O O Si O O O O O O O O Si O O O O O O O Hf Hf Hf Hf Hf Hf O Hf O Hf O O O O Hf O Hf O O O Hf O O Hf O O O O O O Hf Hf O O O O Hf Hf O O O O O O O O O O Hf O O O O O Hf Hf Hf Hf O Hf O Hf O O O O O Hf O Mo O O Na O O Mo O O Na Na Na O O Na Na", "tags": "10010000100000111011110111110010001010000100001011110011000110000111010121122221211111121222112222112211111121212121211121222121221122221212122111111111111111111", "positions_angstrom": [[1.342, 0.236, 13.047], [1.394, 6.51, 7.608], [8.62, 4.161, 5.351], [0.577, 6.384, 11.153], [8.257, 10.079, 8.891], [5.277, 7.773, 5.823], [3.845, 8.242, 6.391], [9.301, 0.424, 6.789], [5.025, 8.376, 10.318], [4.896, 7.31, 9.102], [1.675, 0.043, 8.977], [8.517, 4.153, 8.479], [9.757, 8.275, 7.522], [2.667, 0.768, 7.94], [7.824, 10.297, 10.457], [7.075, 2.109, 11.151], [5.818, 2.409, 12.222], [6.628, 7.547, 6.677], [4.422, 5.924, 9.819], [2.586, 0.214, 12.088], [4.062, 2.286, 10.123], [7.643, 7.935, 12.501], [4.367, 3.67, 6.394], [4.67, 8.316, 11.901], [8.384, 8.414, 13.925], [8.189, 5.061, 9.759], [8.479, 4.998, 11.346], [0.585, 7.438, 12.289], [2.022, 5.938, 6.226], [6.277, 7.185, 8.244], [8.545, 1.169, 11.11], [3.202, 4.806, 6.259], [3.911, 0.792, 6.929], [8.727, 9.536, 7.44], [6.551, 2.7, 9.679], [3.847, 7.892, 7.995], [1.1, 9.308, 16.248], [3.892, 2.138, 5.971], [4.679, 3.568, 7.983], [0.535, 7.675, 8.329], [0.061, 2.708, 6.52], [10.097, 5.056, 11.491], [7.195, 4.681, 6.022], [7.486, 8.92, 6.609], [1.434, 8.998, 8.573], [0.747, 5.16, 5.509], [10.093, 9.796, 15.812], [3.81, 9.864, 6.148], [0.064, 7.027, 9.726], [6.378, 0.434, 10.761], [8.187, 8.939, 11.33], [3.292, 1.692, 12.486], [7.202, 4.192, 7.559], [10.064, 4.243, 6.171], [7.845, 6.342, 12.12], [3.566, 5.646, 11.191], [5.148, 2.332, 8.912], [7.341, 6.294, 5.96], [0.371, 0.977, 8.776], [4.321, 2.655, 11.677], [2.157, 0.176, 10.509], [2.702, 7.331, 5.636], [9.688, 4.899, 7.622], [8.979, 2.593, 8.596], [5.714, 4.137, 5.544], [3.989, 4.25, 11.946], [3.967, 6.861, 12.228], [7.986, 3.517, 11.794], [9.943, 1.676, 7.644], [2.013, 5.62, 10.842], [5.21, 1.019, 7.925], [3.72, 9.539, 12.351], [9.933, 0.794, 23.649], [4.724, 1.486, 17.897], [9.912, 1.786, 19.787], [1.184, 3.188, 21.633], [2.936, 4.605, 22.114], [1.183, 1.942, 23.221], [8.189, 7.187, 23.224], [9.938, 5.501, 18.322], [6.436, 4.606, 22.114], [8.157, 2.954, 19.512], [2.835, 5.455, 16.137], [8.175, 8.065, 19.472], [2.97, 1.789, 19.69], [3.031, 0.344, 18.234], [4.593, 6.786, 17.897], [8.195, 8.436, 21.641], [8.293, 4.18, 17.934], [1.185, 5.715, 21.834], [9.936, 9.851, 22.127], [1.187, 8.437, 21.641], [1.197, 2.852, 19.533], [6.431, 7.055, 19.644], [9.939, 8.483, 23.603], [2.935, 8.485, 23.597], [8.185, 1.94, 23.219], [2.933, 3.237, 23.589], [2.94, 7.005, 19.806], [6.41, 5.529, 17.951], [9.934, 3.236, 23.594], [4.684, 0.467, 21.83], [9.878, 9.569, 19.932], [10.211, 5.438, 16.098], [4.739, 9.508, 18.003], [2.837, 9.57, 19.841], [4.707, 8.1, 19.491], [2.966, 5.5, 18.349], [4.687, 5.719, 21.826], [1.21, 4.179, 18.077], [6.432, 3.236, 23.585], [2.944, 4.292, 20.014], [2.933, 9.853, 22.123], [6.403, 0.365, 18.37], [2.94, 6.042, 23.642], [6.471, 4.288, 19.901], [8.187, 0.463, 21.835], [9.909, 4.302, 19.987], [1.147, 1.318, 17.995], [6.414, 1.76, 19.792], [2.934, 0.797, 23.645], [6.377, 5.268, 16.075], [1.182, 0.465, 21.836], [4.682, 3.193, 21.63], [6.434, 9.854, 22.122], [6.526, 9.582, 19.925], [6.436, 6.043, 23.641], [8.199, 9.4, 17.743], [8.19, 3.187, 21.633], [8.187, 5.716, 21.83], [9.882, 0.349, 18.38], [4.708, 2.952, 19.519], [4.683, 1.942, 23.215], [4.688, 7.189, 23.22], [9.935, 6.041, 23.646], [9.936, 4.602, 22.118], [8.16, 1.409, 17.99], [1.186, 7.188, 23.225], [4.625, 4.26, 18.042], [6.438, 8.485, 23.594], [0.899, 9.234, 17.884], [4.686, 8.441, 21.638], [6.432, 0.796, 23.643], [1.192, 8.049, 19.553], [9.952, 7.003, 19.796], [8.034, 9.177, 15.698], [7.315, 0.19, 15.461], [8.275, 6.698, 17.944], [10.404, 9.192, 13.17], [2.448, 10.218, 16.189], [1.216, 6.678, 17.947], [1.278, 6.055, 15.481], [1.412, 7.936, 15.398], [6.675, 8.179, 15.954], [4.779, 5.08, 14.599], [8.241, 4.294, 15.574], [4.376, 8.3, 16.11], [1.375, 5.402, 13.935], [6.06, 8.256, 12.758], [10.434, 2.346, 11.152], [2.157, 1.435, 14.705]]}, "structure_after_r2SCAN": {"cell_angstrom": [10.5, 10.5, 29.0], "elements": "O O O Si O O Si O O Si Si Si O O Si Si O Si O Si O Si Si Si O O Si O Si O O O Si Si O O Si O O Si O O Si O O O O O O O O O O Si O Si Si O O Si O O O O O O O O Si O O O O O O O Hf Hf Hf Hf Hf Hf O Hf O Hf O O O O Hf O Hf O O O Hf O O Hf O O O O O O Hf Hf O O O O Hf Hf O O O O O O O O O O Hf O O O O O Hf Hf Hf Hf O Hf O Hf O O O O O Hf O Mo O O Na O O Mo O O Na Na Na O O Na Na", "tags": "10010000100000111011110111110010001010000100001011110011000110000111010121122221211111121222112222112211111121212121211121222121221122221212122111111111111111111", "positions_angstrom": [[1.287, 0.146, 13.083], [1.394, 6.51, 7.608], [8.62, 4.161, 5.351], [0.586, 6.294, 11.126], [8.257, 10.079, 8.891], [5.277, 7.773, 5.823], [3.845, 8.242, 6.391], [9.301, 0.424, 6.789], [4.985, 8.382, 10.308], [4.896, 7.31, 9.102], [1.675, 0.043, 8.977], [8.517, 4.153, 8.479], [9.757, 8.275, 7.522], [2.667, 0.768, 7.94], [7.767, 10.243, 10.429], [7.044, 2.039, 11.151], [5.764, 2.341, 12.225], [6.628, 7.547, 6.677], [4.422, 5.91, 9.776], [2.542, 0.204, 12.13], [4.035, 2.211, 10.084], [7.508, 7.759, 12.294], [4.367, 3.67, 6.394], [4.569, 8.275, 11.879], [8.458, 8.066, 13.604], [8.141, 5.016, 9.748], [8.435, 4.89, 11.315], [0.715, 7.267, 12.327], [2.022, 5.938, 6.226], [6.277, 7.185, 8.244], [8.512, 1.065, 11.153], [3.202, 4.806, 6.259], [3.911, 0.792, 6.929], [8.727, 9.536, 7.44], [6.534, 2.691, 9.701], [3.847, 7.892, 7.995], [1.158, 7.724, 15.801], [3.892, 2.138, 5.971], [4.679, 3.568, 7.983], [0.535, 7.675, 8.329], [0.061, 2.708, 6.52], [10.043, 5.018, 11.448], [7.195, 4.681, 6.022], [7.486, 8.92, 6.609], [1.434, 8.998, 8.573], [0.747, 5.16, 5.509], [10.17, 8.434, 15.631], [3.81, 9.864, 6.148], [0.06, 7.038, 9.737], [6.335, 0.412, 10.722], [8.072, 8.811, 11.181], [3.266, 1.675, 12.481], [7.202, 4.192, 7.559], [10.064, 4.243, 6.171], [7.664, 6.186, 11.969], [3.523, 5.599, 11.116], [5.148, 2.332, 8.912], [7.341, 6.294, 5.96], [0.371, 0.977, 8.776], [4.268, 2.616, 11.622], [2.085, 0.177, 10.537], [2.702, 7.331, 5.636], [9.688, 4.899, 7.622], [8.979, 2.593, 8.596], [5.714, 4.137, 5.544], [3.982, 4.206, 11.83], [3.822, 6.844, 12.138], [7.987, 3.401, 11.794], [9.943, 1.676, 7.644], [1.977, 5.498, 10.712], [5.21, 1.019, 7.925], [3.688, 9.538, 12.339], [9.976, -1.084, 23.154], [4.708, -0.351, 17.434], [9.974, -0.059, 19.342], [1.226, 1.309, 21.138], [2.979, 2.726, 21.619], [1.226, 0.064, 22.726], [8.232, 5.308, 22.729], [9.961, 3.642, 17.814], [6.478, 2.727, 21.618], [8.204, 1.082, 19.013], [2.774, 3.68, 15.574], [8.209, 6.177, 19.036], [2.996, -0.075, 19.238], [3.05, -1.528, 17.786], [4.646, 4.932, 17.403], [8.238, 6.558, 21.146], [8.38, 2.291, 17.429], [1.228, 3.837, 21.338], [9.979, 7.972, 21.632], [1.23, 6.558, 21.146], [1.24, 1.035, 19.048], [6.449, 5.196, 19.2], [9.982, 6.604, 23.108], [2.978, 6.606, 23.102], [8.228, 0.061, 22.724], [2.976, 1.359, 23.094], [2.973, 5.134, 19.288], [6.44, 3.677, 17.494], [9.977, 1.357, 23.099], [4.727, -1.412, 21.335], [9.962, 7.684, 19.466], [10.233, 3.661, 15.593], [4.754, 7.649, 17.5], [2.922, 7.696, 19.404], [4.73, 6.244, 18.995], [2.988, 3.666, 17.808], [4.729, 3.841, 21.331], [1.254, 2.317, 17.518], [6.475, 1.358, 23.09], [2.961, 2.452, 19.496], [2.976, 7.974, 21.628], [6.388, -1.456, 17.859], [2.982, 4.164, 23.147], [6.496, 2.437, 19.383], [8.23, -1.416, 21.34], [9.982, 2.448, 19.486], [1.194, -0.438, 17.529], [6.423, -0.063, 19.285], [2.977, -1.082, 23.15], [6.393, 3.396, 15.645], [1.225, -1.414, 21.341], [4.725, 1.314, 21.135], [6.477, 7.975, 21.627], [6.578, 7.716, 19.401], [6.479, 4.164, 23.146], [8.39, 7.504, 17.312], [8.233, 1.309, 21.138], [8.23, 3.837, 21.335], [9.968, -1.487, 17.946], [4.713, 1.106, 19.016], [4.726, 0.064, 22.72], [4.731, 5.31, 22.725], [9.978, 4.162, 23.151], [9.979, 2.724, 21.623], [8.228, -0.486, 17.586], [1.229, 5.309, 22.73], [4.603, 2.381, 17.492], [6.48, 6.606, 23.099], [1.126, 7.497, 17.454], [4.729, 6.563, 21.143], [6.475, -1.082, 23.148], [1.23, 6.189, 19.063], [9.999, 5.129, 19.302], [8.044, 7.733, 15.434], [6.789, -1.561, 15.673], [8.274, 4.817, 17.511], [10.28, 9.141, 12.647], [2.49, 8.625, 15.684], [1.232, 4.853, 17.43], [1.245, 4.436, 15.013], [1.297, 6.302, 15.025], [7.131, 6.302, 15.223], [4.69, 2.447, 14.617], [8.289, 2.81, 14.865], [4.717, 6.48, 15.462], [1.237, 4.002, 13.385], [5.982, 8.158, 12.702], [10.475, 2.29, 11.198], [1.459, 0.367, 15.383]]}, "run_times": ["melt and quench of 2 cells with the learned potential PET-MAD, 64 runs (161 atoms): 1,928 to 7,036 s each on 4 vCPUs (AMD EPYC, Intel Xeon).", "r²SCAN relaxation, 127 runs (161 atoms): 103 to 718 s each on 16 vCPUs (AMD EPYC, Intel Xeon).", "HSE06 single point, 4 runs (161 atoms): 745 to 790 s each on 16 vCPUs (AMD EPYC, Intel Xeon)."]}